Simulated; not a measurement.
{"property": "formation energy and charge levels of a defect in a 2D semiconductor or insulator", "host": "monolayer HfS₂ (1T)", "formula": "HfS2", "defect": "Zr on a site of Hf beside O on a site of S", "symbol": "Zr_Hf–O_S", "series": ["Atoms on a site of Hf, beside O on a site of S, in monolayer HfS₂, with what is put in changing", "Monolayers with Zr on the site of a cation beside O on the site of an anion, with the host changing"], "method": "Plane-wave PAW DFT in our DFT code, on a free-standing monolayer that repeats only in its plane, with no symmetry and no vibrations. r²SCAN+rVV10 made 64 rough relaxations in a cell of 36 sites at one k-point, from different sites, remade bonds, random moves and net spins, and from the lowest neutral shapes among 120 relaxations in a learned potential. The search had no starts from the learned potential PET-MAD. In 3,051 other cases its starts gave a neutral form over 0.1 eV (4% of a typical gap) below the other first starts' in 1.0%, and such a form of another defect in 2.4%. That test covered only neutral states. r²SCAN+rVV10 relaxed the lowest few at each charge in the main cell of 108 sites at Γ, and HSE06, which has no dispersion here, relaxed the lowest few of those, and each charge's shape at the next. r²SCAN+rVV10 also tried HSE06's lowest. rev-vdW-DF2 relaxed only r²SCAN+rVV10's lowest, or failing that HSE06's. Each of these three functionals has its own lattice, which is held. Forces were brought under 0.025 eV/Å. The charges from −2 to +2 were tried. The screened hybrid is a single point on HSE06's structure. It is r²SCAN with a share of exact exchange that follows the sheet's calculated screening, from 10% at short range to 100% at long range. Spin–orbit coupling is only in the values that name it, which are single points with any moment along the normal. Each listed charge's lowest state in the main cell was tested by our DFT code's search for lower electronic states. A charged cell is corrected to a lone defect by our own form of the dielectric-slab correction (after Komsa and others, Phys. Rev. X 4, 031044), with r²SCAN+rVV10's static polarisabilities and the far atoms' potentials.", "lab_check_and_known_error": "This kind missed its lab check for levels, sites and ionisation energies, and passed it for the type of doping. The levels were measured by tunnelling in Mo and W dichalcogenides on substrates, while these sheets are free, and are themselves uncertain by 0.1 to 0.35 eV. With spin–orbit shifts added, HSE06's one-electron levels missed 21 measured depths by 0.30 eV on average (14% of the gap, against a mark of 10%), mostly by being shallower, and ordered 87% of clearly different pairs rightly. Its charge transition levels missed 12 by 0.29 eV (15%), the screened hybrid's by 0.27 (14%), and both ordered only 55% rightly. HSE06 had the measured type of doping in 24 of 26 cases, and the site, shape or spin in 10 of 14, some of them measured on thicker crystals, and two hosts' ionisation energies missed by 3% on average. Before doubtful measurements were set aside those were 25 of 29, 10 of 15 and, for three hosts, 6%. No formation energy was checked against a measurement. In r²SCAN+rVV10, and mostly in Mo and W dichalcogenides, a cell about twice as large moved formation energies and levels by 0.02 eV on average (under 1% of the mean energy or gap), though a shallow carrier's can move by 0.2. In that functional VASP repeated 49 formation energies to 0.02 eV on average (0.7% of their mean size), and 99 levels to under 0.01 eV (0.3% of the gap). In 59 cases from across this kind, a search with three times the starts found an HSE06 state that was over 0.1 eV lower (4% of a typical gap) at 10 of 195 charges, by up to 0.85 eV, though at none in a Mo or W dichalcogenide.", "definitions": "A defect counts as named while its guests stay near their sites and no other atom leaves its own by most of a bond. Other defects of the same atoms, such as swaps, weren't searched in full. Charge transition levels are thermodynamic, between the lowest shapes and spins found at each charge, and include the weakly screened energy of charging a sheet in vacuum. Of the band gaps, only the screened hybrid's and G₀W₀'s have that energy too, so a level just beyond another method's edge (a negative depth) can be inside a free sheet's gap. The screened hybrid's depths can be a few tenths of an eV too large, as its gap is mostly wider than G₀W₀'s and lacks spin–orbit coupling. A substrate or a dielectric would narrow the gap, and make donors and acceptors shallower. A carrier spreads over the cell if its mean weight on the outer half of the atoms is over 60% of that on all. A charge that is only such a carrier isn't counted, and a method that doesn't hold a charge has no value for its levels. A defect that is positive at mid-gap acts as a donor, and one that is negative as an acceptor, while a neutral one may still be a deep trap. There two charges are given where a level lies within 0.1 eV, and a neutral defect's spread carrier counts as given up. The screening length is 2π times the in-plane polarisability. One-electron levels are Kohn–Sham eigenvalues above that method's valence band, aligned by the far atoms with no charge correction. They're among the ten bands on either side of the last filled one, less those that spread over the cell. Without spin or spin–orbit coupling each holds two electrons. HSE06's solid reservoirs have r²SCAN+rVV10's cells, which are scaled to its own minimum unless they hold layers, chains or molecules. In a limit that is rich in one of the host's elements, the monolayer sets the other's, and no further compound is considered. A method in which the monolayer is unstable against its elements has no such limits. Heights count from the bent sheet, and nearest atoms are in Å from the defect's middle, with z along the normal. Moments are Hirshfeld's. A small v is a vacancy.", "notes": ["In r²SCAN+rVV10 the level to the charge +2 lies well inside the valence band, and isn't listed.", "At the charge +1, r²SCAN+rVV10 didn't hold a further hole at the defect.", "At the charge -1, HSE06 didn't hold a further electron at the defect.", "At the charge -2, r²SCAN+rVV10 didn't hold a further electron at the defect."], "host_values": {"lattice_constants_Å": {"HSE06": [3.649], "r²SCAN+rVV10": [3.633], "rev-vdW-DF2": [3.629]}, "bonds_in_HSE06_Å": {"Hf–S": [2.55]}, "band_gap_eV": {"HSE06": 2.18, "screened hybrid": 3.05, "r²SCAN+rVV10": 1.63, "rev-vdW-DF2": 1.22, "r²SCAN+rVV10 with spin–orbit coupling": 1.56, "G₀W₀ from r²SCAN, on HSE06's structure": 3.04}, "valence_band_from_the_vacuum_eV": {"HSE06": -7.06, "screened hybrid": -7.5, "r²SCAN+rVV10": -6.71, "rev-vdW-DF2": -6.52, "r²SCAN+rVV10 with spin–orbit coupling": -6.64}, "static_screening_length_in_r²SCAN+rVV10_Å": 101.8, "carriers_trapped_by_the_perfect_sheet": {"about": "In the same cells and methods, the sheet with no defect was searched for a pair of holes or of electrons that traps itself, from joined atoms and broken bonds, and in HSE06 for a single carrier, from a few distortions. A positive depth means that they are lower trapped than in the band, and a negative one that the state is metastable. No barrier to trapping was calculated, and none of this was checked against a measurement.", "states": [{"carriers": "two holes", "structure_in_HSE06": "Of the host's atoms, these have drawn together: S–S from 3.65 to 2.09 Å. Of the host's atoms, these have drawn apart: Hf–S from 2.55 to 3.66 Å (×2). The sheet bends by 0.2 Å across the cell.", "transition": "(+2/0)", "above_the_valence_band_eV": {"HSE06": -0.27, "screened hybrid": 0.06, "r²SCAN+rVV10": -0.7}}]}, "formation_energy_eV_per_formula_unit": {"HSE06": -5.32, "r²SCAN+rVV10": -5.21, "rev-vdW-DF2": -4.72}}, "formation_energy_when_neutral_eV": {"from hcp Zr, O₂ gas, hcp Hf and α-S": {"HSE06": -2.3, "r²SCAN+rVV10": -2.52, "rev-vdW-DF2": -2.56}, "on the two limits": "They are lower bounds, since a guest's own compounds with the host's elements may form first, which can raise them by several eV.", "Hf-rich, with Zr from hcp Zr and O from O₂ gas": {"HSE06": -4.96, "r²SCAN+rVV10": -5.13, "rev-vdW-DF2": -4.92}, "S-rich, with Zr from hcp Zr and O from O₂ gas": {"HSE06": -7.62, "r²SCAN+rVV10": -7.73, "rev-vdW-DF2": -7.27}}, "energy_to_part_it_into_its_two_neutral_defects_eV": {"HSE06": 0.01, "r²SCAN+rVV10": 0.0, "rev-vdW-DF2": 0.0}, "charge_with_the_Fermi_level_at_mid_gap": {"HSE06": "0", "screened hybrid": "0", "r²SCAN+rVV10": "0", "rev-vdW-DF2": "0"}, "charges_stable_within_the_gap": {"HSE06": [0], "screened hybrid": [0]}, "charge_transition_levels": [], "agreement_of_the_methods": "HSE06, r²SCAN+rVV10 and rev-vdW-DF2 agree on the sign of the formation energy from the elements, and span 0.26 eV, or 10% of the largest. HSE06, screened hybrid, r²SCAN+rVV10 and rev-vdW-DF2 agree on its charge at mid-gap.", "states": [{"charge": 0, "method": "HSE06", "net_spin_μB": 0, "structure": "One Zr lies 0.12 Å sideways from a site of Hf, with 1 O at 2.11 Å, 5 S at 2.56 (×4) and 2.60 Å and 6 Hf at 3.45 (×2), 3.65 (×2) and 3.73 (×2) Å. One O lies 0.80 Å inwards from a site of S, with 2 Hf at 2.10 Å and 1 Zr at 2.11 Å. The two sites are 2.54 Å apart. The Zr and the O are 2.10 Å apart.", "Bader_charges_e": ["Zr +2.33", "O -1.35"], "one_electron_levels_in_the_gap_eV": {"HSE06": [], "r²SCAN+rVV10 with spin–orbit coupling": []}, "nearest_atoms": ["Zr 0.00 -1.00 -0.13", "O 0.00 1.00 0.51", "Hf 1.73 1.98 -0.17", "Hf -1.73 1.99 -0.17", "S 1.78 -2.11 1.34", "S -1.78 -2.11 1.34", "S -1.90 -0.11 -1.62", "S 1.90 -0.11 -1.62", "S 0.00 -3.21 -1.51", "S 0.00 3.17 -1.64", "S 3.55 0.99 1.33", "S -3.55 0.99 1.33", "S -1.78 4.06 1.32", "S 1.78 4.06 1.32", "Hf 1.81 -4.26 -0.06", "Hf -1.81 -4.26 -0.06", "Hf -3.65 -1.12 -0.09", "Hf 3.65 -1.12 -0.09"]}], "run_times": ["r²SCAN+rVV10 single point in our DFT code (36 atoms): 14 s on 4 vCPUs (AMD EPYC).", "r²SCAN+rVV10 rough relaxations of the search, up to eight in turn, in our DFT code, 14 runs (36 atoms): 61 to 1,652 s each on 4 vCPUs (AMD EPYC 9755).", "relaxations with a learned potential, and not DFT (36 atoms): 7 s on one shared H100.", "r²SCAN+rVV10 single point in our DFT code, 3 runs (108 atoms): 45 to 139 s each on 16 vCPUs (AMD EPYC, AMD EPYC 9755).", "r²SCAN+rVV10 relaxation in our DFT code, 8 runs (108 atoms): 190 to 414 s each on 16 vCPUs (AMD EPYC 9755).", "HSE06 single point in our DFT code (108 atoms): 14 s on one H200.", "HSE06 relaxation in our DFT code, 2 runs (108 atoms): 21 to 33 s each on one H100.", "HSE06 search for a lower electronic state in our DFT code (108 atoms): 63 s on one H100.", "r²SCAN+rVV10 search for a lower electronic state in our DFT code (108 atoms): 597 s on 16 vCPUs (AMD EPYC 9755).", "screened hybrid single point in our DFT code (108 atoms): 819 s on 16 vCPUs (AMD EPYC).", "screened hybrid single point with a search for a lower electronic state in our DFT code (108 atoms): 65 s on one H100.", "rev-vdW-DF2 single point in our DFT code (108 atoms): 36 s on 16 vCPUs (AMD EPYC).", "rev-vdW-DF2 relaxation with a search for a lower electronic state in our DFT code (108 atoms): 195 s on 16 vCPUs (AMD EPYC 9755).", "r²SCAN+rVV10 spin–orbit single point in our DFT code (108 atoms): 107 s on 32 vCPUs (AMD EPYC).", "r²SCAN+rVV10 spin–orbit single point with a search for a lower electronic state in our DFT code (108 atoms): 28 s on one H100."]}